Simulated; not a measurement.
{"formula": "V2O5", "space_group": "Pnma", "property": "point defect", "of": {"defect": "Cl on O's site", "site": ["O", "4c", 0.2882, 0.25, 0.8826]}, "method": {"name": "r²SCAN+rVV10 supercell at one k-point, searched from several starting structures in PBEsol, relaxed in VASP, given its energies by single points in our DFT code, corrected for its size, and set against HSE06's band edges", "program": "VASP 6.6.1 for the supercells' structures, with our DFT code for their energies, our DFT code for the band edges and the permittivity, and pydefect 0.10.1 for the correction", "known_error": "Twenty donors' levels were 0.15 eV from measured ones on average, but the seven deeper than 0.1 eV were 0.4 off and the worst 1.4; formation energies were 0.5 eV off for Schottky and Frenkel pairs, nearly all in halides, and a like calculation of neutral oxygen vacancies was 0.8 eV off. All those tests but the oxygen vacancies' had VASP's energies for the supercells, and not our DFT code's. The cells weren't relaxed again in our DFT code, which would usually change the energies only slightly. A capture's relaxation and emission peak are more sensitive to that."}, "notes": ["Charges from +1 to −1 were calculated, in a supercell of 84 atoms whose images lie 9.8 Å apart. There, at one mean-value k-point, away from Γ, VASP relaxed nine defect structures with PBEsol, and then, with r²SCAN+rVV10, the best at each charge that the defect held. A relaxation stops, often at its first step in the second functional, once it is predicted to gain under 4 meV more in the first or 8 meV in the second, and that gain is counted. One that runs out of steps may have up to 50 meV left. The size correction (after Kumagai and Oba) uses a static permittivity of 7 to 21 by axis. Of three sites it is on the one that is lowest at a charge of +1, by 0.74 and 1.49 eV in PBEsol. Its other charges were started only there, and on another site its levels may differ. Of the five sites that O has, only three were calculated.", "Only the nearest neighbours are listed, so longer bonds may be left out. In such a compound of V, HSE06's gap may be too wide as well as too narrow, and the levels' depths err with it. The edges' error also passes into the formation energies of charged states, and of those with a shallow or localised carrier.", "The remaining notes are on the crystal's structure and ground state.", "In our tests on thirteen oxides of pentavalent V, the gap in r²SCAN was from 13% narrower than the measured one to 30% wider, and more often wider."], "caution": "Some of these results are doubtful; see the notes after them.", "values": {"host_band_gap_eV": 3.56, "stable_charges": [1, 0], "transition_levels": [{"charges": "+1/0", "above_valence_band_eV": 2.73, "below_conduction_band_eV": 0.84}], "formation_energy_with_fermi_level_at_valence_band_top_eV": {"+1": -1.29, "0": 1.43}, "formation_energy_with_fermi_level_in_mid_gap_eV": 0.49, "growth_for_these_energies": {"chemical_potentials_from_elements_at_0_K_eV": {"Cl": -1.2, "O": -0.83}, "in_equilibrium_with": ["Cl₂ gas at 1000 K and 1 bar", "solid V₃O₇ from the Materials Project"]}, "unpaired_electrons": {"+1": 0, "0": 1}, "capture_of_a_carrier": {"charge_before": 0, "captures": "hole", "zero_phonon_line_eV": 2.72, "relaxation_energy_eV": null, "mean_phonon_energy_meV": null, "huang_rhys_factor": null, "classical_barrier_to_nonradiative_capture_eV": null, "emission_peak_if_radiative_eV": null, "emission_width_at_300_K_eV": null}}, "structure": {"cell": {"a": 9.897, "b": 3.555, "c": 9.849}, "sites": [["V", "4c", 0.0703, 0.25, 0.1064], ["V", "4c", 0.374, 0.25, 0.0168], ["O", "4c", 0.0711, 0.25, 0.5372], ["O", "4c", 0.2441, 0.25, 0.1437], ["O", "4c", 0.2882, 0.25, 0.8826], ["O", "4c", 0.4359, 0.25, 0.544], ["O", "4c", 0.4955, 0.25, 0.2523]], "relaxed_in": "r²SCAN+rVV10", "starting_structure": "a calculated one from the Materials Project"}, "ground_state": {"method": "r²SCAN+rVV10", "program": "our DFT code", "energy_above_hull_meV_per_atom": 26, "magnetic_order": "none"}, "notes_on_the_results": {"notes": ["Aligned by the mean electrostatic potential, HSE06's valence-band top lies 0.63 eV below r²SCAN+rVV10's, and its conduction-band bottom 0.64 eV above r²SCAN+rVV10's, whose gap is 2.30 eV with the supercell's settings. Unless it is said below, a deep level stays put while those edges move, so its depth changes by that edge's shift.", "The formation energies and levels are from single points in our DFT code with r²SCAN+rVV10, at the same k-point, on the structures that VASP relaxed: the perfect cell's and the defect's at charges of +1 and 0. The elements' energies are our DFT code's too, as the chemical potentials are. The structures, the spins, the orbitals that decide which states count and the relaxation that follows a capture are VASP's. So are r²SCAN's own gap and band edges above, and the energy by which the perfect crystal traps a carrier, which therefore compares only roughly with the energies here.", "At a charge of +1, it has 1 V at 2.15 Å, where O had 1 V at 1.57 Å. At a charge of 0, with one unpaired electron and 49% of the atoms' spin on two V, it has 1 V at 2.18 Å, where O had 1 V at 1.57 Å.", "By these energies the crystal can't form from O₂ at 1000 K and 1 bar (−1.10 eV for O), so the growth that needs the least of that gas is taken, whether or not it is the best.", "At a charge of 0 the defect can capture a hole from the valence-band top, which frees 2.72 eV. The energy that the atoms then give to phonons is too sensitive to the small forces that were left on the initial structure, so it isn't given, and nor is what follows from it. Any error in HSE06's gap passes into these energies. The hole is taken from its band's edge, though by this method it first traps itself in this crystal, by 0.51 eV, which would lower the zero-phonon line by as much.", "With the Fermi level less than 1.29 eV above the valence-band top its energy is below zero, so it would form until it had pushed the Fermi level back.", "The remaining notes are on the crystal's structure and ground state.", "The crystal lies 26 meV per atom above another structure of this formula, one from our own calculations in space group P4/n."]}, "run_times": {"this_property": ["Our DFT code, r²SCAN single point (28 atoms, 32 k-points): 16 s on 4 vCPUs (AMD EPYC).", "Our DFT code, r²SCAN single point (28 atoms, 108 k-points): 9 s on 16 vCPUs (AMD EPYC).", "Our DFT code, r²SCAN single point with band energies, 3 runs (28 atoms, 32 k-points): from 8 s (bands at 30 k-points) to 13 s (bands at 67 k-points) on 16 vCPUs (AMD EPYC), summing to 29 s.", "Our DFT code, r²SCAN single point with band energies (28 atoms, 72 k-points, bands at 4 k-points): 19 s on 4 vCPUs (AMD EPYC).", "Our DFT code, HSE06 single point with band energies (28 atoms, 32 k-points, bands at 2 k-points): 3.0 min on 16 vCPUs (AMD EPYC).", "Our DFT code, r²SCAN DFPT Γ-point phonons, permittivity and Born charges with their ground state (28 atoms, 40 k-points, further k-points of its own for the field's response): 83 s on 16 vCPUs (AMD EPYC).", "pydefect, finite-size charge corrections, 10 runs: 2 s each on 4 vCPUs (Intel Xeon), summing to 20 s.", "Our DFT code, r²SCAN+rVV10 single point, 3 runs (84 atoms, 1 k-point): from 37 s (charged cell) to 95 s (spin-polarised) on 4 vCPUs (Intel Xeon), summing to 2.9 min.", "Our DFT code, r²SCAN+rVV10 single point with band energies (28 atoms, 72 k-points, bands at 4 k-points): 35 s on 4 vCPUs (Intel Xeon).", "Its runs, timed or not, include those on the perfect crystal, and any on an element, but not those behind its hull of competing phases."]}}